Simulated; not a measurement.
{"formula": "C6H6N4S4", "space_group": "C2/c", "property": "orbital make-up of the electronic states", "method": {"name": "r²SCAN+rVV10, with Löwdin's projections of the states", "program": "our DFT code", "known_error": "In our tests on 61 crystals, our DFT code and VASP agreed within 0.05 eV on a centre and 1 point on a share nine times in ten, but another choice of orbitals often changes a share by 10 to 60% of itself, and typically moves a centre by 0.1 eV, or by 0.3 for an early metal's d and 0.7 for a metal's p."}, "notes": ["Our DFT code projects the states on free atoms' orbitals, made orthogonal by Löwdin's method, and our own script averages over energy, so counts and shares are approximate.", "A shell's centre is the mean energy of the middle 80% of its filled states, over all its element's atoms, and its marks are the means around their 10% and 90% points. Its count includes its share of the bonds, so a formally empty shell has one too.", "What a shell has below the lowest energy that is counted, as in the 2s bands of N, O and F, is left out, so its count can be short.", "Energies are from the valence-band top, and states are counted down to −12 eV. A shell may have gaps between its marks, so its centre is a mean and needn't be a level. Weight in a distant band can pull a mark far out, and the centre too.", "The shares of the highest filled and the lowest empty state are means over any states that are degenerate with them. Those within 0.3 eV can differ, since a flatter band nearby can outweigh that state.", "The rest of the states lies in shells that aren't named, such as most elements' outer s, or in no orbital, as between the atoms.", "The remaining notes are on the crystal's structure and ground state.", "In a crystal of molecules, the gap in r²SCAN+rVV10 was typically 35 to 45% narrower than by G₀W₀ in our tests."], "structure": {"cell": {"a": 8.252, "b": 6.908, "c": 17.626, "beta": 100.32}, "sites": [["C", "8f", 0.0265, 0.2084, 0.0431], ["C", "8f", 0.0713, 0.3903, 0.086], ["C", "8f", 0.1017, 0.3291, 0.6653], ["H", "8f", 0.0262, 0.0878, 0.0831], ["H", "8f", 0.0971, 0.2156, 0.4913], ["H", "8f", 0.1159, 0.1797, 0.0058], ["N", "8f", 0.208, 0.484, 0.0847], ["N", "8f", 0.2268, 0.3555, 0.6305], ["S", "8f", 0.0511, 0.4989, 0.3552], ["S", "8f", 0.1127, 0.1429, 0.7343]], "relaxed_in": "r²SCAN+rVV10", "starting_structure": "a measured one from the Crystallography Open Database"}, "values": {"filled_shells": {"C 2p": {"electrons_per_atom": 2.6, "centre_eV": -4.59, "lower_mark_eV": -7.9, "upper_mark_eV": -1.3}, "H 1s": {"electrons_per_atom": 0.6, "centre_eV": -4.36, "lower_mark_eV": -7.2, "upper_mark_eV": -2.4}, "N 2p": {"electrons_per_atom": 3.3, "centre_eV": -3.41, "lower_mark_eV": -9.1, "upper_mark_eV": -0.5}, "S 3p": {"electrons_per_atom": 3.8, "centre_eV": -3.28, "lower_mark_eV": -7.5, "upper_mark_eV": -0.6}}, "shares_within_0.3_eV_of_the_valence_band_top_percent": {"S 3p": 42, "N 2p": 28, "C 2p": 24, "H 1s": 2, "the rest": 4}, "shares_within_0.3_eV_of_the_conduction_band_bottom_percent": {"S 3p": 58, "C 2p": 18, "N 2p": 6, "H 1s": 2, "the rest": 17}, "shares_of_the_highest_filled_state_percent": {"S 3p": 42, "N 2p": 28, "C 2p": 24, "H 1s": 2, "the rest": 3}, "shares_of_the_lowest_empty_state_percent": {"S 3p": 60, "C 2p": 17, "N 2p": 6, "H 1s": 1, "the rest": 16}}, "ground_state": {"method": "r²SCAN+rVV10", "program": "our DFT code", "energy_above_hull_meV_per_atom": 284, "magnetic_order": "none"}, "notes_on_the_results": {"notes": ["The remaining notes are on the crystal's structure and ground state.", "Its volume ends 8% smaller than in the measured structure from which it began. The calculation leaves out thermal and zero-point expansion."]}, "run_times": {"this_property": ["Our DFT code, r²SCAN+rVV10 single point with density of states (40 atoms, 75 k-points, 484-point k-mesh for the density of states): 75 s on 16 vCPUs (AMD EPYC)."]}}